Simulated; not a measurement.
{"formula": "PbGaF5", "space_group": "C2/c", "property": "refractive index and optical absorption", "method": {"name": "r²SCAN by independent particles, moved to HSE06's gap, without excitons, local fields, phonons or spin–orbit coupling", "program": "dft", "known_error": "In our tests on 54 crystals with direct gaps over 1.2 eV, it missed the refractive index measured below the gap by 3% on average, while Abbe numbers were about a quarter too high, and absorption near the edge was often only half the measured."}, "notes": ["If p, d or f levels of Pb form a band edge, spin–orbit coupling mixes them, which can brighten a weak or forbidden transition, though not one that parity forbids, and can shrink the spread between polarisations.", "The onsets share the error of HSE06's gap. In our tests on ten halides of Tl or Pb, HSE06 without spin–orbit coupling missed the measured gap by 0.3 eV on average, either way.", "In our tests on five halides of Tl or Pb, HSE06's gap with the coupling was 0.4 to 1.0 eV narrower than the measured one.", "Coordinates of k are in the reciprocal axes of the conventional cell.", "The remaining notes are on the crystal's structure and ground state.", "Without spin–orbit coupling, the gap in r²SCAN of a halide of Tl or Pb is typically about 10% too narrow.", "With spin–orbit coupling a gap in r²SCAN is usually too narrow, so it needn't be nearer the real one than the gap without."], "caution": "Some of these results are doubtful; see the notes after them.", "values": {"refractive_index_at_long_wavelengths": 1.6, "electronic_permittivity": 2.56, "refractive_index_at_589_nm": 1.62, "refractive_index_at_589_nm_by_polarisation": {"at 25° from a": 1.61, "along b": 1.62, "at 44° from c": 1.63}, "birefringence_at_long_wavelengths": 0.023, "birefringence_at_589_nm": 0.023, "abbe_number": 47, "onset_of_direct_absorption_at_1_per_μm_eV": 6.61, "onset_above_band_gap_eV": 0.35, "onset_of_direct_absorption_at_10_per_μm_eV": 6.79, "direct_absorption_at_589_nm_per_μm": 0, "efficiency_of_an_ideal_solar_cell_0.5_μm_thick_by_direct_absorption_percent": 0.0}, "structure": {"cell": {"a": 8.624, "b": 6.768, "c": 7.726, "beta": 109.41}, "sites": [["Pb", "4e", 0, 0.4661, 0.25], ["Ga", "4a", 0, 0, 0], ["F", "4e", 0, 0.0567, 0.25], ["F", "8f", -0.0427, 0.2737, 0.9457], ["F", "8f", 0.2216, -0.0515, 0.5766]], "relaxed_in": "r²SCAN", "starting_structure": "a calculated one from the Alexandria database"}, "ground_state": {"method": "r²SCAN", "program": "dft", "energy_above_hull_meV_per_atom": 37, "magnetic_order": "none"}, "notes_on_the_results": {"notes": ["Every transition is moved up by 0.94 eV, which makes the least direct gap 6.35 eV, as in HSE06. The band gap in HSE06 is 6.26 eV, and without phonons nothing is absorbed between the two.", "The transition across r²SCAN's least direct gap, at the zone-boundary point k = (0.5, 0.5, 0), is forbidden or nearly so: its Kane energy 2|p|²/m is under 0.01 eV. The first transition at that point whose mean Kane energy is 1 eV or more lies 0.35 eV higher.", "Some polarisation reaches 1 per μm at 6.51 eV, and at 6.69 eV all of them do, a spread of 0.18 eV. The first polarisation lies along b and the last at 5° from c, 90° apart.", "Up to 13 eV, the mean ε₂, smoothed by 0.1 eV, has peaks of 2.9 at 7.1 eV, 4.0 at 8.8 eV and 2.1 at 10.0 eV.", "Spin–orbit coupling, which is left out, narrows the least direct gap by 0.35 eV, and may move the onsets by as much.", "The remaining notes are on the crystal's structure and ground state.", "The crystal's relaxation moved far from the starting structure.", "The crystal lies 37 meV per atom above another structure of this formula, one built by analogy with a form of BaGaF₅, in space group P2_12_12_1."]}, "run_times": {"this_property": ["HSE06 single point with band energies (14 atoms, 30 k-points, bands at 6 k-points): 20 s on 16 vCPUs (Intel Xeon).", "r²SCAN single point with independent-particle optics (14 atoms, 75 k-points, 107 bands, k·p interpolation between the k-points): 55 s on 4 vCPUs (Intel Xeon).", "r²SCAN single point with independent-particle optics (14 atoms, 75 k-points, 1 k-point for the optics, 28 empty bands): 22 s on 4 vCPUs (Intel Xeon).", "Together these used 10 vCPU-minutes."]}}